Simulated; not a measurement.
{"material": "amorphous Al₁O₀.₆N₀.₆ on monolayer WSe₂", "family": "amorphous insulators on monolayer channels", "design": {"channel": "WSe2", "host": "Al", "guest": null, "share": 0.3, "nitrogen": 0.5}, "what": "one periodic stack of amorphous Al₁O₀.₆N₀.₆ and monolayer WSe₂, with two interfaces", "formula": "Al74W12H8N46O46Se24", "method": "A stack is periodic, with one perfect trigonal prismatic sheet of 12 formula units between the two faces of a film of the insulator. The film was melted and quenched alone by the learned potential PET-MAD, with every mass set to 25 u, and four hydrogens on each face, which extra anions balance (two H₂O in an oxide). Restraints kept it within 21 Å, the anions apart, and each hydrogen on an anion near its face. That potential, with D3's dispersion, laid the sheet on the film and set the stack's height. Then r²SCAN+rVV10 relaxed its atoms for up to about eight steps at Γ, and r²SCAN at one other k-point lined up the sheet and the film's middle by the potentials at their atoms. The insulator's edges are medians over 6 cells of the glass alone, which PET-MAD quenched and r²SCAN relaxed. They are from PBE0 with 1/ε∞ of exact exchange, in one snapshot of PET-MAD's zero-point and 300 K vibrations. The sheet is cut from the 2H crystal, as r²SCAN+rVV10 relaxes that. Its edges are the free sheet's in HSE06, each moved as spin–orbit coupling moves r²SCAN's. The code is our DFT code, but for the crystal, the spin–orbit shifts and the glass's ε∞, which are VASP's.", "check_against_measurements": {"summary": "This method failed its check, against 20 barriers for holes by photoemission on MoS₂ and WS₂ of one or more layers. A change of insulator was 1.31 eV off (root mean square), where 0.5 was allowed and predicting no change gives 1.28. The values were 1.0 eV off, and the worst, one each of TiO₂ and ZnO, 2.5 eV. Three changes of channel on silica were 0.95 eV off, against 0.57. Six conduction edges by internal photoemission were from 0.4 eV too low to 1.4 eV too high. These figures are from before hydrogen was tethered to the anions in the melt. The channel's gap, which the barrier for electrons subtracts, is unchecked, as are the density, the permittivity and the bonds.", "properties": {}}, "caveats": ["The barriers rest on the dipoles of the film's faces, which the potential and the assumed amount of hydrogen set, and the standard errors leave that out. The potential feels no long-range field, and nothing keeps a film unpolarised. So a stack's barriers are for the film's middle, between faces whose own can differ by 2 eV. An insulator that is grown on a sheet may meet it quite differently, and its screening of the sheet's gap isn't included.", "A stack has a gap if r²SCAN gives it over 0.3 eV at its one k-point. The others are averaged in, and the mean is unsound if they are the majority.", "By our own rule, a cell is partly crystallised if its cations' strongest Bragg peak is over half a perfect crystal's. Glassy ones have 0.15 to 0.4 of it, and some lie between.", "The hybrid's gaps of these glasses can miss those of real films by about 2 eV either way. Silica's is 9.9 eV against a measured 8.9 (Afanas'ev and Stesmans, 2000).", "The quick quench leaves defects in some films, such as molecules of water, or silicon with under four anions."], "this_stack": {"electron_barrier_ev": 1.085, "hole_barrier_ev": 1.853, "r2scan_gap_at_one_k_point_ev": 2.026}, "mean_of_all_stacks": {"electron_barrier_ev": 1.141, "hole_barrier_ev": 1.794, "percent_with_a_gap": 100.0}, "partly_crystallised": false, "strongest_bragg_peak_of_the_cations": 0.171, "closest_pair_across_without_hydrogen": {"atoms": "Se–O", "angstrom": 2.97}, "hydrogens_on_no_anion": 0, "oxygens_with_two_or_more_hydrogens": 0, "quench_ps": 14.4, "structure_from_learned_potential": {"lattice_angstrom": [[11.424, 0.0, 0.0], [-5.712, 9.894, 0.0], [0.0, 0.0, 25.801]], "sites_fractional": [["W", 0.1737, 0.6829, 0.0616], ["Se", 0.8393, 0.3476, 0.9977], ["Se", 0.839, 0.3461, 0.1271], ["W", 0.3391, 0.0147, 0.0617], ["Se", 0.0052, 0.6817, 0.9991], ["Se", 0.0071, 0.6803, 0.1274], ["W", 0.1722, 0.1793, 0.0633], ["Se", 0.84, 0.8473, 0.9985], ["Se", 0.8388, 0.8472, 0.1278], ["W", 0.3429, 0.5151, 0.0618], ["Se", 0.0053, 0.1797, 0.9991], ["Se", 0.0056, 0.1813, 0.1272], ["W", 0.5066, 0.8477, 0.0618], ["Se", 0.1732, 0.5138, 0.9977], ["Se", 0.1762, 0.5157, 0.1241], ["W", 0.5077, 0.3477, 0.0628], ["Se", 0.1714, 0.0138, 0.9981], ["Se", 0.1739, 0.0142, 0.1278], ["W", 0.6732, 0.6805, 0.0628], ["Se", 0.3397, 0.3442, 0.9992], ["Se", 0.3402, 0.3484, 0.1269], ["W", 0.8386, 0.0131, 0.063], ["Se", 0.5087, 0.6816, 0.9973], ["Se", 0.5064, 0.6815, 0.1269], ["W", 0.6732, 0.1806, 0.0623], ["Se", 0.3402, 0.8485, 0.997], ["Se", 0.3394, 0.8486, 0.1254], ["W", 0.8391, 0.5132, 0.0631], ["Se", 0.5072, 0.1813, 0.9976], ["Se", 0.5062, 0.1802, 0.1265], ["W", 0.0064, 0.8482, 0.0634], ["Se", 0.6739, 0.5142, 0.9982], ["Se", 0.6729, 0.5139, 0.1276], ["W", 0.0047, 0.3469, 0.0622], ["Se", 0.674, 0.0142, 0.9976], ["Se", 0.6716, 0.0134, 0.127], ["Al", 0.8394, 0.9114, 0.6626], ["Al", 0.5889, 0.408, 0.5633], ["Al", 0.533, 0.2449, 0.2643], ["Al", 0.1548, 0.9879, 0.4743], ["N", 0.6642, 0.0041, 0.764], ["N", 0.0055, 0.7604, 0.6024], ["Al", 0.5647, 0.8297, 0.7834], ["O", 0.3439, 0.7544, 0.3316], ["O", 0.0283, 0.2671, 0.5192], ["Al", 0.156, 0.6624, 0.3309], ["N", 0.23, 0.8645, 0.7967], ["O", 0.1281, 0.0528, 0.7938], ["N", 0.8823, 0.3105, 0.311], ["O", 0.2115, 0.9684, 0.3642], ["N", 0.8925, 0.4523, 0.7913], ["O", 0.8999, 0.7233, 0.7919], ["Al", 0.3951, 0.0588, 0.3659], ["Al", 0.5912, 0.9235, 0.4977], ["N", 0.9602, 0.2374, 0.7609], ["O", 0.1032, 0.9205, 0.8724], ["N", 0.9654, 0.6247, 0.8695], ["Al", 0.0866, 0.0412, 0.7292], ["Al", 0.1074, 0.1647, 0.5169], ["O", 0.4947, 0.8869, 0.84], ["Al", 0.9619, 0.3163, 0.5733], ["O", 0.4029, 0.0222, 0.7047], ["Al", 0.2359, 0.4869, 0.844], ["Al", 0.2027, 0.9349, 0.2919], ["Al", 0.3789, 0.3274, 0.7204], ["Al", 0.7422, 0.8883, 0.2671], ["O", 0.7019, 0.374, 0.5149], ["Al", 0.3844, 0.2106, 0.4647], ["Al", 0.3324, 0.3588, 0.2804], ["Al", 0.4334, 0.0662, 0.6368], ["O", 0.3969, 0.8126, 0.2311], ["O", 0.8566, 0.9246, 0.836], ["Al", 0.6241, 0.155, 0.4227], ["N", 0.6216, 0.1514, 0.2455], ["Al", 0.0509, 0.3866, 0.2789], ["N", 0.0142, 0.5063, 0.4842], ["Al", 0.127, 0.194, 0.6343], ["Al", 0.0449, 0.9565, 0.3609], ["O", 0.2113, 0.207, 0.5747], ["O", 0.385, 0.0366, 0.2923], ["O", 0.0669, 0.1173, 0.3492], ["N", 0.107, 0.8089, 0.4867], ["O", 0.0329, 0.9824, 0.522], ["O", 0.0388, 0.282, 0.6287], ["Al", 0.9034, 0.7474, 0.2886], ["Al", 0.7991, 0.4183, 0.3351], ["Al", 0.0207, 0.515, 0.8413], ["Al", 0.9495, 0.2228, 0.8381], ["Al", 0.4391, 0.7302, 0.2808], ["Al", 0.3668, 0.7854, 0.4009], ["O", 0.0106, 0.0115, 0.6371], ["Al", 0.6312, 0.9557, 0.3605], ["N", 0.4804, 0.2176, 0.4064], ["N", 0.6278, 0.5655, 0.3788], ["N", 0.9014, 0.8519, 0.4008], ["N", 0.7342, 0.7411, 0.647], ["Al", 0.0514, 0.7795, 0.8302], ["O", 0.271, 0.026, 0.6131], ["O", 0.1737, 0.7037, 0.3981], ["O", 0.6288, 0.8156, 0.3924], ["Al", 0.1245, 0.6937, 0.6169], ["O", 0.7406, 0.483, 0.6128], ["O", 0.4319, 0.6879, 0.6478], ["O", 0.7345, 0.9017, 0.4865], ["N", 0.6243, 0.3892, 0.3097], ["Al", 0.0266, 0.0998, 0.2809], ["Al", 0.33, 0.7789, 0.8135], ["O", 0.5379, 0.627, 0.4791], ["Al", 0.0675, 0.4408, 0.6562], ["O", 0.3786, 0.6175, 0.4034], ["Al", 0.5204, 0.284, 0.8201], ["O", 0.5647, 0.5523, 0.5802], ["O", 0.3272, 0.4423, 0.8885], ["N", 0.5004, 0.99, 0.3861], ["N", 0.3271, 0.0512, 0.5042], ["Al", 0.4098, 0.668, 0.4985], ["Al", 0.7693, 0.3596, 0.6421], ["Al", 0.802, 0.8044, 0.7875], ["O", 0.0588, 0.3909, 0.8597], ["Al", 0.8984, 0.2571, 0.3816], ["N", 0.1974, 0.1659, 0.4539], ["N", 0.3611, 0.1927, 0.8538], ["N", 0.8639, 0.0634, 0.2557], ["N", 0.2133, 0.7364, 0.6788], ["Al", 0.8609, 0.3358, 0.7405], ["N", 0.7813, 0.3255, 0.4063], ["O", 0.6256, 0.1, 0.4928], ["Al", 0.8271, 0.4356, 0.4647], ["N", 0.7818, 0.237, 0.5921], ["Al", 0.6401, 0.0587, 0.8282], ["O", 0.898, 0.9498, 0.7319], ["O", 0.1853, 0.4767, 0.7043], ["Al", 0.5477, 0.6472, 0.4119], ["Al", 0.4332, 0.8014, 0.6002], ["Al", 0.2941, 0.8726, 0.5084], ["Al", 0.8266, 0.0673, 0.7376], ["Al", 0.4634, 0.5773, 0.7607], ["N", 0.1453, 0.2861, 0.2612], ["N", 0.5366, 0.7878, 0.5505], ["Al", 0.3056, 0.5044, 0.351], ["Al", 0.6098, 0.5779, 0.3044], ["O", 0.2485, 0.5234, 0.505], ["N", 0.1625, 0.7615, 0.2704], ["N", 0.0592, 0.5066, 0.5941], ["N", 0.6408, 0.457, 0.8343], ["Al", 0.3489, 0.1634, 0.5622], ["Al", 0.311, 0.6573, 0.6988], ["O", 0.7885, 0.1482, 0.8624], ["N", 0.9099, 0.6187, 0.3323], ["N", 0.333, 0.3517, 0.356], ["Al", 0.6476, 0.7158, 0.5334], ["N", 0.4649, 0.497, 0.6992], ["O", 0.1655, 0.5126, 0.321], ["Al", 0.1034, 0.9228, 0.6342], ["N", 0.0403, 0.9309, 0.2855], ["O", 0.5255, 0.9802, 0.622], ["Al", 0.1724, 0.2443, 0.394], ["Al", 0.7964, 0.9289, 0.4217], ["N", 0.0831, 0.1834, 0.8697], ["N", 0.4331, 0.5615, 0.2903], ["N", 0.0798, 0.334, 0.4054], ["N", 0.7878, 0.0761, 0.3934], ["Al", 0.096, 0.4042, 0.468], ["Al", 0.5455, 0.1502, 0.739], ["Al", 0.1511, 0.587, 0.5361], ["Al", 0.2701, 0.282, 0.8499], ["N", 0.2867, 0.4013, 0.7925], ["N", 0.405, 0.8187, 0.471], ["Al", 0.2517, 0.025, 0.8301], ["Al", 0.8166, 0.5457, 0.8187], ["O", 0.8702, 0.5984, 0.4409], ["O", 0.3979, 0.2705, 0.2479], ["N", 0.2657, 0.7603, 0.5662], ["Al", 0.6477, 0.2132, 0.5456], ["Al", 0.0488, 0.6617, 0.446], ["Al", 0.7805, 0.1655, 0.2671], ["Al", 0.0206, 0.0095, 0.8521], ["Al", 0.2416, 0.8728, 0.7226], ["N", 0.624, 0.7098, 0.7851], ["O", 0.1236, 0.9225, 0.7023], ["O", 0.4432, 0.3187, 0.5191], ["Al", 0.696, 0.1038, 0.6444], ["O", 0.9215, 0.4289, 0.6813], ["O", 0.0266, 0.4701, 0.2275], ["Al", 0.5006, 0.9748, 0.2591], ["N", 0.6925, 0.2252, 0.6956], ["Al", 0.147, 0.33, 0.7422], ["N", 0.5989, 0.899, 0.2921], ["Al", 0.81, 0.6619, 0.6089], ["Al", 0.5148, 0.3727, 0.3686], ["O", 0.2124, 0.6274, 0.8446], ["O", 0.5739, 0.1633, 0.8076], ["Al", 0.9798, 0.8065, 0.5337], ["Al", 0.8205, 0.6643, 0.389], ["N", 0.5212, 0.2201, 0.5938], ["Al", 0.5484, 0.6149, 0.6456], ["N", 0.1929, 0.2171, 0.7019], ["O", 0.4694, 0.2585, 0.7492], ["O", 0.8027, 0.7121, 0.5403], ["O", 0.7925, 0.0363, 0.6675], ["N", 0.7429, 0.7302, 0.2729], ["N", 0.3893, 0.7031, 0.762], ["H", 0.096, 0.5115, 0.2016], ["H", 0.0827, 0.7069, 0.2464], ["H", 0.2485, 0.7732, 0.2497], ["H", 0.1414, 0.2855, 0.2214], ["H", 0.9652, 0.6439, 0.9079], ["H", 0.3297, 0.4446, 0.926], ["H", 0.0739, 0.204, 0.9075], ["H", 0.6036, 0.5142, 0.8488]]}, "structure_after_r2scan": {"lattice_angstrom": [[11.424, 0.0, 0.0], [-5.712, 9.894, 0.0], [0.0, 0.0, 25.801]], "sites_fractional": [["W", 0.2353, 0.7849, 0.0631], ["Se", 0.9006, 0.4496, 0.9979], ["Se", 0.8994, 0.4504, 0.1271], ["W", 0.4012, 0.1188, 0.063], ["Se", 0.0689, 0.7843, 0.9982], ["Se", 0.0676, 0.7838, 0.1277], ["W", 0.2338, 0.2823, 0.0639], ["Se", 0.9011, 0.9497, 0.9978], ["Se", 0.9021, 0.9507, 0.1276], ["W", 0.4024, 0.6195, 0.0643], ["Se", 0.0684, 0.2845, 0.9988], ["Se", 0.0659, 0.2835, 0.1272], ["W", 0.5688, 0.9514, 0.0635], ["Se", 0.2362, 0.6183, 0.9984], ["Se", 0.2346, 0.6185, 0.1275], ["W", 0.5705, 0.4509, 0.0639], ["Se", 0.2348, 0.1181, 0.998], ["Se", 0.2337, 0.116, 0.1285], ["W", 0.7348, 0.7836, 0.0631], ["Se", 0.403, 0.4518, 0.0016], ["Se", 0.4018, 0.4505, 0.1287], ["W", 0.9003, 0.1162, 0.0625], ["Se", 0.5679, 0.7844, 0.9987], ["Se", 0.5702, 0.7856, 0.1288], ["W", 0.7337, 0.2828, 0.0627], ["Se", 0.4022, 0.952, 0.9984], ["Se", 0.4013, 0.9526, 0.1276], ["W", 0.9008, 0.6172, 0.0625], ["Se", 0.568, 0.2845, 0.998], ["Se", 0.5688, 0.2837, 0.1283], ["W", 0.0686, 0.951, 0.0627], ["Se", 0.7342, 0.6172, 0.998], ["Se", 0.7363, 0.618, 0.1283], ["W", 0.0678, 0.4516, 0.0629], ["Se", 0.7338, 0.1163, 0.9977], ["Se", 0.7363, 0.1181, 0.1278], ["Al", 0.8235, 0.8862, 0.6623], ["Al", 0.5733, 0.3811, 0.5636], ["Al", 0.5244, 0.2331, 0.2622], ["Al", 0.1413, 0.966, 0.474], ["N", 0.6502, 0.9762, 0.7649], ["N", 0.9919, 0.7366, 0.6022], ["Al", 0.5502, 0.8035, 0.785], ["O", 0.3383, 0.7304, 0.3317], ["O", 0.0144, 0.2454, 0.5195], ["Al", 0.1541, 0.6434, 0.3313], ["N", 0.2157, 0.8405, 0.7966], ["O", 0.1134, 0.0288, 0.7946], ["N", 0.8736, 0.2992, 0.3083], ["O", 0.1988, 0.9497, 0.3643], ["N", 0.8791, 0.4295, 0.7923], ["O", 0.8862, 0.6981, 0.7925], ["Al", 0.3845, 0.0426, 0.3661], ["Al", 0.5814, 0.9028, 0.4986], ["N", 0.9438, 0.2119, 0.761], ["O", 0.0901, 0.8957, 0.8728], ["N", 0.9518, 0.6006, 0.8711], ["Al", 0.0714, 0.0161, 0.73], ["Al", 0.092, 0.1414, 0.5161], ["O", 0.4792, 0.8622, 0.8404], ["Al", 0.9478, 0.2933, 0.5737], ["O", 0.3881, 0.0009, 0.7041], ["Al", 0.2225, 0.4629, 0.8424], ["Al", 0.19, 0.9139, 0.293], ["Al", 0.3597, 0.303, 0.7232], ["Al", 0.7315, 0.8726, 0.2649], ["O", 0.6895, 0.3538, 0.5153], ["Al", 0.372, 0.1892, 0.4633], ["Al", 0.3215, 0.3411, 0.2794], ["Al", 0.4183, 0.042, 0.6358], ["O", 0.3813, 0.795, 0.2296], ["O", 0.8424, 0.8985, 0.8366], ["Al", 0.6309, 0.1253, 0.4203], ["N", 0.6099, 0.136, 0.245], ["Al", 0.0449, 0.3694, 0.2781], ["N", 1.0, 0.4856, 0.4836], ["Al", 0.1109, 0.1691, 0.634], ["Al", 0.0344, 0.941, 0.3607], ["O", 0.1958, 0.1826, 0.5745], ["O", 0.3712, 0.0139, 0.2923], ["O", 0.0546, 0.1006, 0.3486], ["N", 0.0937, 0.7872, 0.4869], ["O", 0.0183, 0.9588, 0.5216], ["O", 0.024, 0.2585, 0.6293], ["Al", 0.891, 0.7325, 0.2882], ["Al", 0.7865, 0.4053, 0.3341], ["Al", 0.0067, 0.4906, 0.8425], ["Al", 0.9339, 0.1971, 0.8382], ["Al", 0.4291, 0.7123, 0.2775], ["Al", 0.3585, 0.7698, 0.4013], ["O", 0.9942, 0.9868, 0.6365], ["Al", 0.6127, 0.9322, 0.3572], ["N", 0.4644, 0.2008, 0.4041], ["N", 0.6167, 0.5485, 0.3777], ["N", 0.8875, 0.8373, 0.3994], ["N", 0.7184, 0.7151, 0.6466], ["Al", 0.0378, 0.7544, 0.8306], ["O", 0.2562, 0.0024, 0.6125], ["O", 0.164, 0.6855, 0.3979], ["O", 0.6191, 0.7995, 0.3909], ["Al", 0.1129, 0.6716, 0.6169], ["O", 0.7255, 0.4584, 0.6139], ["O", 0.418, 0.6639, 0.6481], ["O", 0.731, 0.9027, 0.4842], ["N", 0.6127, 0.3769, 0.3077], ["Al", 0.0171, 0.0824, 0.28], ["Al", 0.3149, 0.7544, 0.8141], ["O", 0.5299, 0.6073, 0.4791], ["Al", 0.0533, 0.4183, 0.6561], ["O", 0.3708, 0.5997, 0.4051], ["Al", 0.5056, 0.2584, 0.8218], ["O", 0.5443, 0.5219, 0.5818], ["O", 0.3116, 0.4169, 0.887], ["N", 0.4848, 0.9671, 0.3856], ["N", 0.3137, 0.029, 0.503], ["Al", 0.3971, 0.6455, 0.4957], ["Al", 0.7567, 0.3363, 0.6429], ["Al", 0.7881, 0.779, 0.7881], ["O", 0.0454, 0.3659, 0.8582], ["Al", 0.8874, 0.2439, 0.3791], ["N", 0.1829, 0.1441, 0.4535], ["N", 0.3459, 0.1673, 0.8551], ["N", 0.8537, 0.0484, 0.2557], ["N", 0.2002, 0.7128, 0.6793], ["Al", 0.8465, 0.3123, 0.7414], ["N", 0.7697, 0.3097, 0.4045], ["O", 0.6159, 0.0794, 0.4926], ["Al", 0.8121, 0.4165, 0.4638], ["N", 0.7675, 0.2141, 0.5926], ["Al", 0.6247, 0.0337, 0.828], ["O", 0.8831, 0.924, 0.7318], ["O", 0.1704, 0.4526, 0.7044], ["Al", 0.5414, 0.6319, 0.4119], ["Al", 0.4202, 0.7766, 0.5996], ["Al", 0.2816, 0.8512, 0.5082], ["Al", 0.8115, 0.041, 0.7378], ["Al", 0.4504, 0.5528, 0.7613], ["N", 0.1357, 0.2673, 0.2608], ["N", 0.5245, 0.7626, 0.5497], ["Al", 0.3049, 0.4942, 0.3494], ["Al", 0.6012, 0.5596, 0.3024], ["O", 0.2347, 0.5027, 0.5038], ["N", 0.1501, 0.7397, 0.2723], ["N", 0.0463, 0.484, 0.5938], ["N", 0.6272, 0.4308, 0.8368], ["Al", 0.3341, 0.1401, 0.561], ["Al", 0.2974, 0.6331, 0.6994], ["O", 0.7731, 0.1246, 0.8621], ["N", 0.8924, 0.6036, 0.3321], ["N", 0.321, 0.3367, 0.355], ["Al", 0.6229, 0.6748, 0.5385], ["N", 0.4492, 0.4711, 0.7003], ["O", 0.1559, 0.4905, 0.3227], ["Al", 0.0887, 0.9001, 0.6338], ["N", 0.0301, 0.9141, 0.2852], ["O", 0.5113, 0.9562, 0.6217], ["Al", 0.1609, 0.2278, 0.3934], ["Al", 0.7844, 0.9183, 0.42], ["N", 0.0666, 0.1572, 0.8707], ["N", 0.4241, 0.5445, 0.2883], ["N", 0.061, 0.3091, 0.406], ["N", 0.7634, 0.0632, 0.3914], ["Al", 0.0801, 0.3817, 0.4679], ["Al", 0.5295, 0.1306, 0.7386], ["Al", 0.1374, 0.5656, 0.5355], ["Al", 0.2535, 0.2553, 0.8505], ["N", 0.2703, 0.3722, 0.7915], ["N", 0.3947, 0.7996, 0.4715], ["Al", 0.2374, 0.0005, 0.8306], ["Al", 0.8023, 0.5212, 0.8201], ["O", 0.8572, 0.5811, 0.4407], ["O", 0.3863, 0.2528, 0.2463], ["N", 0.253, 0.738, 0.5662], ["Al", 0.6354, 0.1914, 0.5449], ["Al", 0.036, 0.6414, 0.4453], ["Al", 0.7693, 0.1501, 0.2662], ["Al", 0.0055, 0.983, 0.8536], ["Al", 0.2272, 0.8499, 0.7225], ["N", 0.61, 0.6839, 0.7858], ["O", 0.1086, 0.8986, 0.702], ["O", 0.4294, 0.2957, 0.5187], ["Al", 0.6812, 0.0799, 0.6446], ["O", 0.908, 0.4058, 0.6822], ["O", 0.0423, 0.4592, 0.2245], ["Al", 0.4862, 0.9584, 0.2575], ["N", 0.6783, 0.2014, 0.696], ["Al", 0.1294, 0.3044, 0.7416], ["N", 0.5864, 0.8813, 0.2888], ["Al", 0.7988, 0.6377, 0.61], ["Al", 0.5015, 0.3553, 0.3677], ["O", 0.1979, 0.603, 0.8453], ["O", 0.5584, 0.1378, 0.807], ["Al", 0.9635, 0.7825, 0.5331], ["Al", 0.8083, 0.6487, 0.3887], ["N", 0.5062, 0.1956, 0.5929], ["Al", 0.533, 0.5891, 0.6474], ["N", 0.1763, 0.1912, 0.702], ["O", 0.4534, 0.2362, 0.7507], ["O", 0.7855, 0.6851, 0.5413], ["O", 0.777, 0.0112, 0.6676], ["N", 0.7314, 0.7143, 0.2703], ["N", 0.3745, 0.6765, 0.7633], ["H", 0.1238, 0.5109, 0.2047], ["H", 0.0668, 0.681, 0.2505], ["H", 0.234, 0.7536, 0.2495], ["H", 0.1308, 0.2681, 0.2211], ["H", 0.954, 0.6222, 0.9092], ["H", 0.3332, 0.4342, 0.9236], ["H", 0.0587, 0.182, 0.908], ["H", 0.5904, 0.4874, 0.8524]]}, "definitions": "The barrier for holes is the channel's valence edge less the insulator's, and that for electrons is the insulator's conduction edge less the channel's. By our own rule, the glass's valence edge passes over one filled level for every 20 anions, which in oxides usually puts it 0.2 to 0.7 eV under the highest, and with nitrogen can put it further. Its conduction edge passes over up to as many empty levels that are spread over fewer than ten atoms.", "run_times": ["r²SCAN and HSE06 on the channel in our DFT code, 2 runs (3 to 12 atoms): 24 to 45 s each on 16 vCPUs (AMD EPYC, Intel Xeon).", "melt, quench and vibrations of the glass with PET-MAD, 6 runs (132 atoms): 2,852 to 2,933 s each on 4 vCPUs (AMD EPYC).", "r²SCAN relaxation of the glass in our DFT code, 6 runs (132 atoms): 133 to 817 s each on 16 vCPUs (AMD EPYC, Intel Xeon).", "levels of the glass in our DFT code, once with HSE06 and twice with dielectric-dependent PBE0, 6 runs (132 atoms): 118 to 254 s each on 16 vCPUs (AMD EPYC, Intel Xeon).", "melt and quench of the film with PET-MAD, 16 runs (174 atoms): 2,752 to 4,100 s each on 4 vCPUs (AMD EPYC).", "relaxation of the sheet on the film with PET-MAD and D3, 16 runs (210 atoms): 309 to 1,472 s each on 4 vCPUs (AMD EPYC, Intel Xeon).", "r²SCAN+rVV10 relaxation of the stack in our DFT code, 16 runs (210 atoms): 64 to 132 s each on 16 vCPUs (AMD EPYC, Intel Xeon)."]}